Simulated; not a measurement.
{"formula": "LaRh5Si2", "space_group": "Immm", "property": "relaxed structure and formation energy", "method": {"name": "r²SCAN", "program": "dft", "known_error": "On alloys and other crystals with few anions or none in our tests, it missed measured formation enthalpies by 0.05 eV per atom and volumes by 1.5% on average. Its competing phases and elements may have used one too. Put on one zero, their energies agreed within 0.13 meV per atom in nine of ten, but about one magnetic run in fifty ended in another state."}, "notes": ["A learned potential took the relaxation's first steps, and DFT finished it. No distortion of lower symmetry was looked for, except any that an order of spins or orbitals brings, so the crystal may be unstable against one.", "The hull is built from a list of measured and predicted phases of these elements, in the same method. Most of those were relaxed by a learned potential and then loosely by DFT, which in a few left the potential's cell as it was.", "In our tests the cohesive energies of 22 transition metals missed by 0.4 eV per atom on average, and a compound carries its elements' errors in proportion.", "The states at the Fermi level are averaged over about 0.1 eV.", "A label such as Rh1 counts that element's sites, in the structure's order.", "The formation energy is relative to double hcp La, fcc Rh and diamond Si.", "Our list of phases has no other structure of this formula, so none was compared."], "structure": {"cell": {"a": 3.885, "b": 6.691, "c": 9.887}, "sites": [["La", "2a", 0, 0, 0], ["Rh", "2d", 0.5, 0, 0.5], ["Rh", "8l", 0, 0.1997, 0.3509], ["Si", "4j", 0.5, 0, 0.268]], "relaxed_in": "r²SCAN", "before_relaxation": {"source": "a calculated one from the Alexandria database", "space_group": "Immm", "cell": {"a": 3.913, "b": 6.735, "c": 9.952}, "sites": [["La", "2a", 0, 0, 0], ["Rh", "2d", 0.5, 0, 0.5], ["Rh", "8l", 0, 0.2009, 0.3519], ["Si", "4j", 0.5, 0, 0.2675]]}}, "values": {"formation_energy_eV_per_atom": -0.843, "energy_above_hull_meV_per_atom": 17, "cohesive_energy_eV_per_atom": 5.9, "band_gap_eV": 0.0, "states_at_fermi_level_per_eV_per_atom": 0.49, "unenhanced_sommerfeld_coefficient_mJ_per_K2_per_mol_of_atoms": 1.15, "density_g_per_cm3": 9.17, "volume_Å3_per_atom": 16.06, "magnetic_order": "none", "dimensions_of_bonding": 3, "is_polar": false, "nearest_neighbours_Å": {"Rh–Si": 2.29, "La–Rh": 3.16}, "neighbours": {"La": "14 Rh (8 at 3.16, 2 at 3.35 and 4 at 3.72 Å), 4 Si at 3.29 Å and 2 La at 3.89 Å", "Rh1": "2 Si at 2.29 Å (180° apart), 8 Rh at 2.78 Å and 2 La at 3.35 Å", "Rh2": "3 Si (1 at 2.33 and 2 at 2.50 Å), 6 Rh at 2.67 to 2.95 Å and 2 La at 3.16 Å", "Si": "7 Rh (1 at 2.29, 2 at 2.33 and 4 at 2.50 Å) and 2 La at 3.29 Å"}, "shortest_distances_of_other_pairs_Å": {"Si–Si": 3.88}, "lowest_mixture_of_other_formulas": [{"formula": "La2Rh12Si7", "space_group": "P-3", "share_of_atoms": 0.75, "formation_energy_eV_per_atom": -0.989, "structure_is_from": "Alexandria"}, {"formula": "LaRh3", "space_group": "P6_3/mmc", "share_of_atoms": 0.214, "formation_energy_eV_per_atom": -0.553, "structure_is_from": "the Materials Project"}, {"formula": "Rh", "share_of_atoms": 0.036}], "energy_above_that_mixture_meV_per_atom": 17}, "notes_on_the_results": {"notes": ["The relaxed crystal is itself among the listed phases, one from Alexandria.", "No lower state came from starting with parallel spins."]}, "run_times": {"relaxation_and_ground_state": ["The learned potential PET-MAD, first guess at the structure, which DFT may not use (8 atoms): 13 s on 4 vCPUs (AMD EPYC).", "r²SCAN single point, 5 runs (8 atoms): from 8 s (288 k-points, light settings) to 19 s (675 k-points) on 4 vCPUs (AMD EPYC), summing to 62 s.", "r²SCAN relaxation, 2 runs (8 atoms): 12 s (288 k-points, 5 steps) and 14 s (675 k-points, 4 steps) on 16 vCPUs (AMD EPYC).", "r²SCAN single point with band energies (8 atoms, 320 k-points, bands at 300 k-points): 11 s on 16 vCPUs (AMD EPYC).", "Together these used 15 vCPU-minutes."]}}